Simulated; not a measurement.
{"formula": "Ba4B2ON4", "space_group": "Cmce", "property": "effective masses", "method": {"name": "r²SCAN without spin–orbit coupling or phonons, as the bare bands' conductivity masses, averaged over each edge's carriers at 300 K", "program": "The DFT code and BoltzTraP2 26.3.1", "known_error": "In our tests against HSE06 with spin–orbit coupling, r²SCAN's mean masses were 8% off for the electrons of 12 semiconductors and 13% off for the holes of nine, which were mostly too light."}, "notes": ["A carrier's mass is the harmonic mean over directions.", "The distance to the next band is the least at one k-point, among the states within 0.1 eV of the edge.", "Values are capped at 50 mₑ. A heavier mass is only rough, and the interpolation's noise can make it far too light.", "Coordinates of k are in the reciprocal axes of the conventional cell.", "The remaining notes are on the crystal's structure and ground state.", "The gap in r²SCAN is typically 20 to 30% too narrow, by our tests."], "structure": {"cell": {"a": 15.812, "b": 7.295, "c": 7.323}, "sites": [["Ba", "8d", 0.1741, 0, 0], ["Ba", "8f", 0, 0.1937, 0.3064], ["B", "8d", 0.3623, 0, 0], ["O", "4a", 0, 0, 0], ["N", "16g", 0.1342, 0.1299, 0.6289]], "relaxed_in": "r²SCAN", "starting_structure": "a measured one from the Crystallography Open Database"}, "values": {"electron_mass_mₑ": 1.3, "electron_masses_by_direction_mₑ": {"along b": 0.83, "along c": 1.1, "along a": 8.0}, "electron_density_of_states_mass_mₑ": 2.7, "effective_density_of_conduction_states_at_300_K_per_cm3": 1.1e+20, "conduction_bottom_at": "near k = (0, 0.25, 0)", "distance_to_the_next_conduction_band_eV": 0.09, "hole_mass_mₑ": 1.7, "hole_masses_by_direction_mₑ": {"along c": 1.1, "along b": 1.1, "along a": "over 50"}, "hole_density_of_states_mass_mₑ": 5.3, "effective_density_of_valence_states_at_300_K_per_cm3": 3.1e+20, "valence_top_at": "zone-boundary point k = (0.5, 0.5, 0.5)", "distance_to_the_next_valence_band_eV": 0.0}, "ground_state": {"method": "r²SCAN", "program": "dft", "energy_above_hull_meV_per_atom": 0, "magnetic_order": "none"}, "notes_on_the_results": {"notes": ["Holes, whose edge lies at the zone-boundary point k = (0.5, 0.5, 0.5): 1.10 mₑ along c, 1.13 along b and 67 along a, with a harmonic mean of 1.66. Their density-of-states mass, with all bands and valleys, is 5.30 mₑ. Two bands meet at the edge."]}, "run_times": {"this_property": ["r²SCAN single point with band energies, 6 runs (22 atoms, 36 k-points): from 9 s (bands at 36 k-points) to 59 s (bands at 256 k-points) on 16 vCPUs, summing to 2.8 min.", "r²SCAN single point with band energies (22 atoms, 36 k-points, bands at 1 k-point): 15 s on 4 vCPUs (Intel Xeon).", "BoltzTraP2, band interpolation and Boltzmann transport (22 atoms, 10 bands, 535 irreducible k-points): 12 s on 4 vCPUs (Intel Xeon).", "Together these used 46 vCPU-minutes."]}}